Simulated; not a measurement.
{"material": "amorphous Si₆₀Sr₄₀ oxide", "family": "silicate, aluminate and oxynitride glasses", "design": {"Al": 0, "Mg": 0, "Sr": 40, "La": 0, "Y": 0, "Sc": 0, "Ta": 0, "Ti": 0, "nitrogen": 0}, "nominal_atomic_percent": {"Si": 23.08, "Sr": 15.38, "O": 61.54}, "method": "A learned potential (a NEP fitted to r²SCAN) cooled 16 melts of about 399 atoms from 3800 K at 7 K/ps in LAMMPS. Anions were kept from pairing in the melts, and any percentage of N in the name is of the anions. The densities and neighbours are the potential's, at 300 K, over the 16 that stayed amorphous. The mean coordination counts the anions around a cation, which lie within 2.1 Å of Si and 3.3 Å of Sr. The neighbours are counted in the same way. The rest are means over small cells, which the potential quenched faster. r²SCAN in the DFT code relaxed the atoms without spin, in a cell whose volume the potential had set, and HSE06 was run on the result. A gap lies between a cell's highest filled and lowest empty levels at Γ, so tail and defect states count. The formation energy is from the elements' crystals and O₂ and N₂ molecules, with no correction. The quench is many orders of magnitude faster than any real melt's, and the glass has no hydrogen or pores, so a deposited film may be denser or lighter. This composition may crystallise or unmix when it is really melted.", "check_against_measurements": {"summary": "This method's density was compared with 56 measurements on bulk silicate, aluminate and oxynitride glasses, of which 23 were new after the potential's last refit. It was 4% low on average and 11% low at worst, in the only glass with Ta, and a change between two glasses was off by 3.7% (root mean square). Only one glass had Ti, and every one with nitrogen also had Mg, Sr, Sc, Y or La. The number density is the same quantity over the known mean mass, so it has the same errors. No deposited film was compared, and nor was any gap, formation energy or coordination number.", "properties": {"density": {"bar": "met", "least_change_taken_as_resolved": "8%"}, "number density": {"bar": "met", "least_change_taken_as_resolved": "8%"}}}, "density_g_per_cm3": {"mean": 3.284, "standard_error": 0.006}, "atoms_per_nm3": {"mean": 66.353, "standard_error": 0.107}, "mean_coordination": {"mean": 5.149, "standard_error": 0.012}, "formation_energy_ev_per_atom": {"mean": -3.097, "standard_error": 0.001}, "r2scan_gap_ev": {"mean": 4.434, "standard_error": 0.045}, "hse06_gap_ev": {"mean": 5.492, "standard_error": 0.044}, "each_glass_density_g_per_cm3": [3.247, 3.283, 3.305, 3.245, 3.309, 3.285, 3.255, 3.305, 3.3, 3.282, 3.3, 3.3, 3.263, 3.281, 3.268, 3.315], "neighbours": {"Si": {"O": {"number": 4.001, "distance_angstrom": 1.636}}, "Sr": {"O": {"number": 6.872, "distance_angstrom": 2.674}}}, "small_cells": {"asked": 6, "relaxed": 6, "with_hse06": 6, "whose_relaxation_ended_early": 0, "with_crystalline_order": 0}, "run_times": ["a learned potential's quench at 7 K/ps in LAMMPS, 4 melts to a run, 4 runs (398 to 400 atoms): 3,935 to 3,970 s each on 4 vCPUs (AMD EPYC).", "a learned potential's quench of 6 small cells in LAMMPS (78 atoms): 202 s on 4 vCPUs (AMD EPYC).", "r²SCAN relaxation, 6 runs (78 atoms): 31 to 160 s each on 16 vCPUs (AMD EPYC, Intel Xeon).", "r²SCAN single point, 6 runs (78 atoms): 5 to 12 s each on 16 vCPUs (AMD EPYC, Intel Xeon).", "HSE06 single point, 6 runs (78 atoms): 21 to 66 s each on 16 vCPUs (Intel Xeon)."]}